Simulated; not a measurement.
{"formula": "Ca2Ag2Zn15", "space_group": "R-3m", "property": "orbital make-up of the electronic states", "method": {"name": "r²SCAN, with Löwdin's projections of the states", "program": "our DFT code", "known_error": "In our tests on 61 crystals, our DFT code and VASP agreed within 0.05 eV on a centre and 1 point on a share nine times in ten, but another choice of orbitals often changes a share by 10 to 60% of itself, and typically moves a centre by 0.1 eV, or by 0.3 for an early metal's d and 0.7 for a metal's p."}, "notes": ["Our DFT code projects the states on free atoms' orbitals, made orthogonal by Löwdin's method, and our own script averages over energy, so counts and shares are approximate.", "A shell's centre is the mean energy of the middle 80% of its filled states, over all its element's atoms, and its marks are the means around their 10% and 90% points. Its count includes its share of the bonds, so a formally empty shell has one too.", "In our tests against measurement (in arXiv:1505.05245 and arXiv:2007.11150), r²SCAN put the d states of Zn and Cd 1.6 to 3.2 eV too high.", "Energies are from the Fermi level, and states are counted down to −12 eV, or −17 for Zn 3d. A shell may have gaps between its marks, so its centre is a mean and needn't be a level. Weight in a distant band can pull a mark far out, and the centre too.", "Densities of states are of both spins, and are converged to about 5%, except beside narrow peaks and in dips. Those at the Fermi level are averaged over about 0.1 eV, so beside a steep edge they take in its tail.", "The empty d shell of Ca is projected on for the shares, and not for the counts.", "The d shell of Ca is wide enough to take in part of the neighbours' states, so its weight at the Fermi level can be too high."], "caution": "Some of these results are doubtful; see the notes after them.", "values": {"filled_shells": {"Ag 4d": {"electrons_per_atom": 9.9, "centre_eV": -5.31, "lower_mark_eV": -6.6, "upper_mark_eV": -4.3}, "Zn 3d": {"electrons_per_atom": 10.0, "centre_eV": -7.73, "lower_mark_eV": -8.4, "upper_mark_eV": -7.2}}, "states_at_the_fermi_level_per_eV_per_atom": 0.3, "mean_states_per_eV_per_atom_in_ranges_from_the_fermi_level": {"−1.5 to 0 eV": 0.31, "−0.3 to 0 eV": 0.31, "0 to 0.3 eV": 0.27, "0 to 1.5 eV": 0.24}, "shares_at_the_fermi_level_percent": {"Ca 3d": 22, "Zn 3d": 2, "Ag 4d": 1, "the rest": 74}, "states_at_the_fermi_level_per_eV_per_atom_of_its_element": {"Ca 3d": 0.65, "Ag 4d": 0.04, "Zn 3d": 0.008}}, "structure": {"cell": {"a": 9.049, "c": 12.969}, "sites": [["Ca", "6c", 0, 0, 0.3435], ["Ag", "6c", 0, 0, 0.1079], ["Zn", "9d", 0.5, 0, 0.5], ["Zn", "18f", 0.2969, 0, 0], ["Zn", "18h", 0.1629, 0.8371, 0.4881]], "relaxed_in": "r²SCAN", "starting_structure": "a calculated one from the Alexandria database"}, "ground_state": {"method": "r²SCAN", "program": "our DFT code", "energy_above_hull_meV_per_atom": 8, "magnetic_order": "none"}, "notes_on_the_results": {"notes": ["Within 1.5 eV of the Fermi level the density of states, per eV and atom and averaged over about 0.1 eV, is highest (0.35) at −1.20 eV. Within 1.5 eV of the Fermi level it is lowest (0.18) at +1.10 eV.", "The rest of the states lies in shells that aren't named, such as most elements' outer s, or in no orbital, as between the atoms. At the Fermi level it is so large that the named shells are a poor description. Most metals' empty p shells aren't projected on, so their neighbours' counts and shares take in part of that weight."]}, "run_times": {"this_property": ["Our DFT code, r²SCAN single point with density of states, 2 runs (19 atoms, 6×6×6 k-mesh, 10×10×10 k-mesh for the density of states): 42 to 48 s each on 16 vCPUs.", "Of these, the runs added for the analysis of the shells (methods run: r²SCAN) used 11 vCPU-minutes.", "Of these, the runs added for the analysis of the Fermi level (methods run: r²SCAN) used 13 vCPU-minutes.", "A calculation may also rest on runs that weren't added for it."]}}